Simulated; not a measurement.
{"formula": "YCo", "space_group": "Pm-3m", "property": "magnetocrystalline anisotropy and orbital moments", "method": {"name": "r²SCAN with spin–orbit coupling, in the projected form, by second variation, summed by tetrahedra", "program": "dft", "known_error": "On 20 ferromagnetic metals in our tests, given their measured structures and orders, it had the measured easy direction for 16 and the anisotropy constant within a factor of two for 10, but another order can reverse its sign. r²SCAN has no unique form for spins that can tilt. On 60 random magnets with small cells, in the DFT code but with smearing, older PAW data and coarser k-meshes, the spin–orbit part in its multicollinear form, which we trust less, differed from the projected form's by a median of 21%, and had the other sign for 6. In the projected form, second variation came within 10% of self-consistent runs for 56 of the 58 of those that had both."}, "notes": ["The anisotropy is for 0 K, and includes the dipolar energy. We haven't tested the orbital moments against measurements.", "The remaining notes are on the crystal's structure and ground state.", "r²SCAN puts the magnetic metals Cr, Fe and Co too low in energy beside many of their compounds, so one that has been made can seem unstable, most of all where that element is among its competing phases.", "r²SCAN can give a metal moments that are too large, or that the real one lacks, and can choose the wrong order."], "caution": "The crystal's structure or ground state is in some doubt; see the notes after the results.", "values": {"anisotropy_constant_MJ_per_m3": -0.29, "anisotropy_energy_meV_per_magnetic_atom": -0.072, "easy_plane_at_right_angles_to": "c", "direction_is_clear_of_the_k_point_error": true, "orbital_moments_μB": {"spins along c": {"Co": 0.054}, "spins along a": {"Co": 0.059}}}, "structure": {"cell": {"a": 3.391}, "sites": [["Y", "1a", 0, 0, 0], ["Co", "1b", 0.5, 0.5, 0.5]], "relaxed_in": "r²SCAN", "starting_structure": "a calculated one from the Open Quantum Materials Database"}, "ground_state": {"method": "r²SCAN", "program": "dft", "energy_above_hull_meV_per_atom": 26, "magnetic_order": "antiferromagnetic"}, "notes_on_the_results": {"notes": ["In the calculated order, spins are opposed in 1/3 of the Co–Co pairs at 3.39 Å and in 2/3 at 4.80 Å. The real crystal's pattern can be another.", "Spin–orbit coupling is added to the collinear state by second variation. In r²SCAN the spin moments within atomic spheres are Co ±1.46 μB.", "The spins lie in the plane at right angles to c. Along c they cost 0.072 meV per magnetic atom more, so K = −0.295 MJ/m³, to within about 0.007 from the k-points and how they are summed. The order has less symmetry than the crystal, and this is for the domain whose spins are reversed by the shortest step along c and kept by that along a.", "In meV per magnetic atom, the energy along a less that along c is made of −0.063 from spin–orbit coupling in second variation with smearing, +0.001 from removing the smearing and −0.009 from the dipolar fields between the atoms (without a sample's shape). Half the change in each element's spin–orbit energy is Y +0.059, Co −0.122. That splits what two elements cause together equally between them, and would add up to the first part if second order were exact.", "Orbital moments are means over a site's atoms, projected on orthogonalised (Löwdin) atomic orbitals, in second variation, and positive where parallel to the atom's spin.", "The dipolar part is summed over the spin density of the run without spin–orbit coupling. It leaves out each atom's field on itself, taking an atom to be all the points that lie nearest to it. With touching spheres as the atoms, it would be −0.006 meV per magnetic atom, in place of −0.009.", "In its projected form, r²SCAN sees the spin density only along the direction that is being tested, so a tilt of the spins away from that direction has no exchange field.", "The finest k-mesh has 3,888 points. The directions' energies are summed on it by tetrahedra, which have no smearing but converge more slowly with the k-mesh. The density, the spin and orbital moments and the elements' shares have a Gaussian smearing of 0.1 eV. The PAW data and the cutoff, of 561 eV, are the defaults of the DFT code.", "The remaining notes are on the crystal's structure and ground state.", "The crystal lies 26 meV per atom above another structure of this formula, one from the Materials Project in space group R-3m.", "Another structure of this formula, one from the Materials Project in space group Cmcm, lies 8 meV per atom below the crystal.", "In its magnetic order, a distortion strains the crystal by up to 1.5%, which is averaged out in the structure that is given."]}, "run_times": {"this_property": ["r²SCAN single point (4 atoms, 486 k-points, spin-polarised): 14 s on 4 vCPUs (Intel Xeon).", "NumPy and SciPy, dipolar sum over the spin density: 2 s on 4 vCPUs (Intel Xeon).", "r²SCAN single point with force-theorem magnetic anisotropy, continued from the converged state (4 atoms, 486 k-points, 3,888-point k-mesh for the non-self-consistent bands, spin-polarised): 99 s on 4 vCPUs (Intel Xeon).", "Together these used 7.7 vCPU-minutes."]}}